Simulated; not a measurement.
{"formula": "NbP3O9", "space_group": "Cc", "property": "band gap", "method": {"name": "HSE06, without phonons or spin–orbit coupling", "program": "dft", "known_error": "In our one test on a magnet of a 4d or 5d metal HSE06's gap was about 2 eV wider than the measured one, and in 44 magnetic insulators of 3d metals it missed by 0.7 eV on average."}, "notes": ["Coordinates of k are in the reciprocal axes of the conventional cell.", "The remaining notes are on the crystal's structure and ground state.", "r²SCAN can choose the wrong magnetic order, or give one to a crystal that really has none."], "caution": "The crystal's structure or ground state is in some doubt; see the notes after the results.", "values": {"band_gap_eV": 2.05, "gap_type": "direct", "valence_top_at": "zone-boundary point k = (1, 0, 0)", "conduction_bottom_at": "zone-boundary point k = (1, 0, 0)", "least_direct_gap_eV": 2.05}, "structure": {"cell": {"a": 13.776, "b": 6.635, "c": 9.736, "beta": 127.55}, "sites": [["Nb", "4a", 0, 0.2377, 0], ["P", "4a", 0.1443, 0.4126, 0.8256], ["P", "4a", 0.2569, 0.0681, 0.7661], ["P", "4a", 0.3553, 0.3983, 0.6715], ["O", "4a", 0.045, 0.339, 0.8303], ["O", "4a", 0.1085, 0.479, 0.1658], ["O", "4a", 0.1398, 0.0159, 0.1109], ["O", "4a", 0.2347, 0.2325, 0.863], ["O", "4a", 0.2323, 0.4437, 0.4853], ["O", "4a", 0.3239, 0.1809, 0.7022], ["O", "4a", 0.346, 0.0771, 0.4025], ["O", "4a", 0.3697, 0.462, 0.3032], ["O", "4a", 0.461, 0.3802, 0.668]], "relaxed_in": "r²SCAN", "starting_structure": "a calculated one from the Alexandria database"}, "ground_state": {"method": "r²SCAN", "program": "dft", "energy_above_hull_meV_per_atom": 76, "band_gap_eV": 0.65, "magnetic_order": "ferromagnetic", "kind_of_order_is_decided_in_this_method": false}, "notes_on_the_results": {"notes": ["Both edges belong to the majority spin.", "The remaining notes are on the crystal's structure and ground state.", "The magnetic order is undecided, since the lowest states are too close to rank with confidence.", "The gap depends on the order: in r²SCAN and on the same k-points, another state, with opposed spins and no net moment, has a gap that is 0.08 eV wider."]}, "run_times": {"this_property": ["HSE06 single point with band energies (26 atoms, 30 k-points, bands at 5 k-points, spin-polarised): 1.9 min on 16 vCPUs (AMD EPYC)."]}}